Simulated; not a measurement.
{"material": "amorphous SiO₂/largely crystalline HfO₂ with an oxide layer of 50% Sm and 50% Ti", "family": "dipole layers between amorphous silica and largely crystalline hafnia", "design": {"dopant": "Ti", "codopant": "Sm", "share": 50}, "added_cations_1e14_per_cm2": {"Sm": 3.63, "Ti": 3.63}, "method": "Learned potentials made this structure. NEP89 quenched the two films, and PET-MAD relaxed them, and then, with every mass set to 25 u, melted the middle of the stack at 5000 K, held it at 3200 K for 4.5 ps, cooled it to 1400 K in 9 ps and then to 100 K, and relaxed it. r²SCAN in our DFT code at 500 eV (PAW, Γ point, dipole correction) then relaxed it for up to 12 steps, towards 0.12 eV/Å. Atoms tagged 0 stayed where the potentials put them, and those tagged 2 moved as one body. The undoped stacks' and crystalline oxides' values were calculated beforehand in our DFT code, with the same PAW files. A threshold shift is the vacuum step of a blank, which is the same stack with a layer of HfO₂, less this stack's. The learned potential is poor for open 4f shells, so it melted Y in place of Sm, and only the DFT relaxation tells the two apart. There Sm is trivalent, with its 4f electrons held in the core, so their levels are left out of the gap.", "check_against_measurements": "This method missed its check: for six elements, differences between mean shifts were 0.32 V off, where 0.25 was allowed and predicting no change gives 0.44. That supports a large change's direction, and not its size. The other quantities are unchecked. No measured shift was compared for Sm. Measured with Ti alone, in other stacks: about +0.25 V for 1 nm of its oxide (Maeng et al., Applied Physics Letters 96, 082905, 2010).", "limits": "There is no silicon channel, gate metal or fixed charge, and the layer was put at the interface by hand. The potentials have no explicit long-range electrostatics. PET-MAD's energies favour large dipoles more than r²SCAN's do, so it probably exaggerates differences between layers. The slab's free faces can set its gap. The melt's height is fixed by an assumed volume for each oxide, which the added thickness mostly repeats.", "note": "This is one small glass. Its step scatters from glass to glass by 0.6 to 1.2 V, depending on the layer, so only the mean of many is a prediction. A state's shares are as our DFT code divides it among the atoms, and another division would give other shares.", "caution": "Some of these results are doubtful; see the notes after them.", "zero_of_the_shifts": "The blank only adds HfO₂ to HfO₂, which should shift nothing, yet its vacuum step lies 0.26 ± 0.05 V from that of the stack with no layer, for an unknown cause. So the zero of these shifts is unsure by about that much, and those from the blank were mostly more negative than the measured ones. This layer's mean shift is negative from the blank and positive from the stack with no layer, so the calculation doesn't show which way it moves a threshold.", "threshold_shift_of_all_cells_V": {"mean": -0.202, "standard_error": 0.065, "cells": 126, "mean_from_the_stack_with_no_layer": 0.062}, "r2SCAN": {"vacuum_step_hafnia_less_silica_eV": -2.041, "slab_gap_eV": 3.211, "highest_filled_state_shares": {"Si": 0.0, "O": 0.94, "Hf": 0.05, "Ti": 0.0, "Sm": 0.0}, "lowest_empty_state_shares": {"Si": 0.01, "O": 0.21, "Hf": 0.01, "Ti": 0.76, "Sm": 0.0}, "threshold_shift_V": -0.361, "largest_force_left_eV_per_angstrom": 0.096, "dopants": {"Sm": {"effective_coordination_number": 5.77, "oxygen_bond_angstrom": 2.308, "share_of_its_oxygens_on_Si": 0.48, "share_of_its_oxygens_on_Hf": 0.48}, "Ti": {"effective_coordination_number": 4.49, "oxygen_bond_angstrom": 1.904, "share_of_its_oxygens_on_Si": 0.35, "share_of_its_oxygens_on_Hf": 0.55}}, "Si_O_Si_bridges": 42, "oxygens_on_one_Si": 12, "O_O_bonds": 0}, "structure_from_the_learned_potentials": {"cell_angstrom": [10.5, 10.5, 29.0], "elements": "Si O O O O O Si Si Si O O Si O O O O Si O Si O O Si Si O O O Si O O Si O O Si Si O Si O Si O O Si Si Si O O O O O Si O O O O O O O O O Si O O O Si O Si O Si O O O Si O Hf Hf Hf O O O O O O O O O O O O Hf Hf Hf O O Hf Hf Hf O Hf Hf O Hf Hf O O O O O Hf O O O Hf Hf O Hf O O O Hf O Hf O O O O O O O O Hf O O O O O O Hf Hf Hf O Hf O O O O O O O Ti O O O O O O Ti Sm Sm O O O O Ti O Sm Sm Ti", "tags": "1110001011101001010110000001010001111000110010010101001010110110100101012222112221122111111211222121212111221111211122122111122222122121222111221111111111111111111111", "positions_angstrom": [[8.753, 5.103, 11.471], [9.013, 5.277, 9.898], [4.547, 9.743, 10.065], [1.648, 9.165, 5.656], [3.771, 7.743, 5.278], [7.476, 1.032, 5.919], [2.432, 0.298, 13.999], [8.667, 5.42, 8.332], [6.695, 5.828, 13.384], [6.824, 1.806, 13.683], [5.56, 3.353, 11.77], [5.131, 8.196, 6.065], [10.011, 9.573, 16.532], [7.151, 5.95, 8.212], [3.136, 3.356, 7.221], [6.378, 9.745, 12.587], [9.757, 3.975, 6.309], [7.254, 5.694, 11.86], [4.71, 3.02, 7.193], [9.992, 0.962, 12.996], [1.87, 4.224, 9.469], [0.182, 9.459, 6.272], [2.316, 7.725, 5.974], [6.136, 0.165, 7.941], [9.752, 8.157, 5.934], [8.655, 4.036, 7.498], [6.038, 0.501, 6.381], [3.43, 8.307, 12.303], [9.465, 2.635, 5.504], [2.21, 3.6, 10.956], [4.958, 1.707, 6.255], [1.26, 6.576, 5.555], [10.224, 6.617, 6.119], [4.294, 8.396, 10.966], [1.95, 0.537, 12.464], [5.015, 2.551, 10.389], [2.751, 3.585, 16.431], [5.891, 5.716, 7.223], [1.317, 1.88, 8.522], [0.708, 3.971, 7.026], [5.939, 10.433, 9.523], [5.901, 3.093, 13.349], [0.189, 0.71, 8.681], [9.818, 6.382, 7.691], [8.059, 9.997, 14.779], [0.458, 9.828, 7.847], [9.933, 0.17, 5.556], [5.965, 1.264, 10.447], [9.016, 1.282, 6.272], [0.957, 2.699, 11.485], [6.062, 6.858, 6.049], [0.124, 0.476, 10.32], [9.345, 1.273, 7.893], [4.539, 5.926, 8.114], [3.484, 7.421, 9.945], [2.402, 7.455, 7.584], [9.763, 6.098, 12.369], [9.585, 5.311, 5.381], [0.599, 1.142, 11.761], [3.434, 2.533, 10.694], [4.741, 8.423, 7.635], [5.795, 7.745, 11.179], [9.071, 7.386, 13.068], [5.104, 2.772, 8.737], [7.0, 8.822, 11.442], [5.697, 9.625, 5.558], [1.774, 3.389, 8.092], [8.91, 3.622, 11.995], [5.662, 4.224, 6.623], [8.452, 8.285, 11.89], [3.788, 7.325, 8.391], [7.218, 9.572, 10.022], [4.348, 4.474, 23.282], [7.848, 9.726, 23.301], [6.098, 1.809, 22.186], [7.848, 0.694, 21.908], [5.836, 9.883, 19.379], [0.122, 3.843, 15.023], [6.1, 8.432, 23.67], [4.349, 3.22, 21.698], [7.852, 8.475, 21.715], [2.573, 9.775, 19.385], [6.123, 6.328, 16.44], [6.096, 5.621, 23.715], [6.095, 0.375, 23.722], [6.138, 4.485, 19.877], [6.111, 2.002, 19.982], [2.572, 5.962, 18.477], [4.218, 8.712, 19.618], [6.192, 5.972, 18.508], [6.046, 7.374, 20.04], [4.348, 0.693, 21.9], [9.637, 6.047, 18.364], [0.868, 3.3, 19.573], [4.348, 9.728, 23.297], [0.848, 0.694, 21.901], [0.848, 4.475, 23.288], [7.953, 3.43, 19.603], [4.35, 8.473, 21.714], [6.147, 1.033, 18.133], [7.847, 4.473, 23.286], [1.09, 7.514, 18.075], [2.598, 0.378, 23.718], [9.746, 9.868, 19.322], [7.703, 10.094, 17.801], [4.356, 5.066, 18.216], [2.6, 7.063, 22.195], [9.595, 3.182, 23.661], [9.587, 1.987, 19.973], [0.87, 4.902, 18.009], [4.274, 3.41, 19.597], [0.901, 8.747, 19.659], [9.601, 8.434, 23.671], [7.799, 8.864, 19.548], [9.681, 4.529, 19.857], [9.628, 6.697, 16.443], [7.849, 5.949, 21.902], [9.597, 1.812, 22.19], [5.218, 6.296, 13.78], [9.6, 7.065, 22.196], [2.6, 5.622, 23.716], [2.653, 7.259, 20.083], [9.826, 1.431, 15.682], [9.634, 7.369, 20.016], [2.59, 2.148, 20.081], [2.599, 3.182, 23.653], [0.844, 3.221, 21.704], [9.599, 0.377, 23.722], [2.598, 1.811, 22.184], [7.848, 3.222, 21.701], [4.194, 7.639, 17.84], [9.598, 5.622, 23.716], [0.85, 5.946, 21.902], [9.981, 8.217, 14.09], [0.849, 8.472, 21.714], [9.471, 0.801, 17.834], [0.848, 9.728, 23.297], [6.099, 7.064, 22.194], [6.097, 3.18, 23.655], [6.005, 10.474, 14.355], [7.8, 7.461, 18.206], [4.5, 2.318, 17.882], [4.35, 5.947, 21.897], [2.598, 8.434, 23.668], [0.562, 2.173, 17.812], [2.538, 4.594, 19.897], [7.918, 4.926, 18.139], [4.728, 7.331, 15.984], [1.385, 9.765, 14.677], [6.915, 4.285, 13.941], [4.63, 3.096, 14.374], [2.572, 4.763, 11.977], [4.014, 0.104, 14.078], [7.873, 2.126, 17.947], [3.972, 2.316, 15.9], [8.967, 2.823, 13.91], [7.956, 8.104, 16.087], [2.933, 6.951, 15.369], [7.805, 6.861, 14.052], [5.712, 8.755, 15.523], [5.524, 1.039, 16.141], [1.071, 2.858, 16.073], [2.283, 1.59, 15.114], [3.162, 6.394, 13.156], [0.884, 7.866, 15.879], [9.853, 10.319, 14.746]]}, "structure_after_r2SCAN": {"cell_angstrom": [10.5, 10.5, 29.0], "elements": "Si O O O O O Si Si Si O O Si O O O O Si O Si O O Si Si O O O Si O O Si O O Si Si O Si O Si O O Si Si Si O O O O O Si O O O O O O O O O Si O O O Si O Si O Si O O O Si O Hf Hf Hf O O O O O O O O O O O O Hf Hf Hf O O Hf Hf Hf O Hf Hf O Hf Hf O O O O O Hf O O O Hf Hf O Hf O O O Hf O Hf O O O O O O O O Hf O O O O O O Hf Hf Hf O Hf O O O O O O O Ti O O O O O O Ti Sm Sm O O O O Ti O Sm Sm Ti", "tags": "1110001011101001010110000001010001111000110010010101001010110110100101012222112221122111111211222121212111221111211122122111122222122121222111221111111111111111111111", "positions_angstrom": [[8.796, 4.895, 11.368], [9.113, 5.2, 9.841], [4.664, 9.763, 10.025], [1.648, 9.165, 5.656], [3.771, 7.743, 5.278], [7.476, 1.032, 5.919], [2.521, 0.211, 13.887], [8.667, 5.42, 8.332], [6.769, 5.668, 13.222], [6.853, 1.646, 13.429], [5.551, 3.353, 11.684], [5.131, 8.196, 6.065], [10.186, 9.302, 16.354], [7.151, 5.95, 8.212], [3.136, 3.356, 7.221], [6.535, 9.528, 12.427], [9.757, 3.975, 6.309], [7.294, 5.511, 11.7], [4.71, 3.02, 7.193], [10.123, 0.785, 12.928], [1.912, 4.182, 9.485], [0.182, 9.459, 6.272], [2.316, 7.725, 5.974], [6.136, 0.165, 7.941], [9.752, 8.157, 5.934], [8.655, 4.036, 7.498], [6.038, 0.501, 6.381], [3.693, 8.428, 12.298], [9.465, 2.635, 5.504], [2.26, 3.439, 10.911], [4.958, 1.707, 6.255], [1.26, 6.576, 5.555], [10.224, 6.617, 6.119], [4.432, 8.418, 10.894], [2.093, 0.444, 12.338], [5.042, 2.493, 10.348], [3.013, 3.38, 16.286], [5.891, 5.716, 7.223], [1.317, 1.88, 8.522], [0.708, 3.971, 7.026], [6.057, 10.442, 9.509], [5.952, 2.961, 13.216], [0.189, 0.71, 8.681], [9.818, 6.382, 7.691], [8.168, 9.85, 14.614], [0.458, 9.828, 7.847], [9.933, 0.17, 5.556], [6.077, 1.269, 10.426], [9.016, 1.282, 6.272], [0.983, 2.588, 11.445], [6.062, 6.858, 6.049], [0.16, 0.379, 10.287], [9.345, 1.273, 7.893], [4.539, 5.926, 8.114], [3.492, 7.455, 9.959], [2.402, 7.455, 7.584], [9.82, 5.849, 12.291], [9.585, 5.311, 5.381], [0.696, 1.019, 11.697], [3.461, 2.358, 10.638], [4.741, 8.423, 7.635], [5.894, 7.639, 10.93], [9.158, 7.21, 12.861], [5.104, 2.772, 8.737], [7.142, 8.657, 11.232], [5.697, 9.625, 5.558], [1.774, 3.389, 8.092], [8.905, 3.396, 11.818], [5.662, 4.224, 6.623], [8.58, 8.048, 11.618], [3.788, 7.325, 8.391], [7.348, 9.548, 9.9], [4.516, 3.976, 22.981], [8.016, 9.229, 23.0], [6.266, 1.312, 21.885], [8.016, 0.197, 21.607], [5.947, 9.416, 19.059], [0.303, 3.689, 14.882], [6.268, 7.934, 23.369], [4.517, 2.723, 21.397], [8.02, 7.978, 21.414], [2.691, 9.269, 19.061], [6.334, 6.069, 16.174], [6.264, 5.124, 23.414], [6.263, -0.122, 23.421], [6.337, 4.056, 19.6], [6.258, 1.556, 19.702], [2.77, 5.457, 18.059], [4.334, 8.224, 19.314], [6.384, 5.549, 18.212], [6.194, 6.918, 19.752], [4.516, 0.196, 21.599], [9.804, 5.61, 18.042], [1.057, 2.815, 19.296], [4.516, 9.23, 22.996], [1.016, 0.197, 21.6], [1.016, 3.978, 22.987], [8.118, 3.024, 19.316], [4.518, 7.976, 21.413], [6.305, 0.621, 17.87], [8.015, 3.976, 22.985], [1.22, 6.967, 17.804], [2.766, -0.12, 23.417], [9.882, 9.371, 19.102], [7.868, 9.705, 17.591], [4.595, 4.612, 17.947], [2.768, 6.566, 21.894], [9.763, 2.684, 23.36], [9.755, 1.502, 19.68], [1.005, 4.351, 17.57], [4.446, 2.955, 19.305], [1.035, 8.223, 19.376], [9.769, 7.937, 23.37], [7.91, 8.456, 19.304], [9.876, 4.066, 19.52], [9.754, 6.326, 16.153], [8.017, 5.452, 21.601], [9.765, 1.315, 21.889], [5.313, 6.185, 13.639], [9.768, 6.567, 21.895], [2.768, 5.125, 23.414], [2.825, 6.736, 19.763], [9.86, 1.202, 15.58], [9.862, 6.836, 19.752], [2.764, 1.685, 19.815], [2.767, 2.685, 23.352], [1.012, 2.724, 21.403], [9.767, -0.12, 23.421], [2.766, 1.313, 21.883], [8.016, 2.724, 21.4], [4.316, 7.172, 17.545], [9.766, 5.125, 23.415], [1.018, 5.449, 21.601], [10.063, 8.052, 13.866], [1.016, 7.975, 21.413], [9.652, 0.44, 17.687], [1.016, 9.231, 22.996], [6.267, 6.567, 21.893], [6.265, 2.682, 23.354], [6.182, 10.299, 14.175], [8.016, 7.031, 18.011], [4.546, 1.779, 17.663], [4.518, 5.449, 21.596], [2.766, 7.937, 23.367], [0.813, 1.695, 17.595], [2.685, 4.126, 19.498], [8.086, 4.492, 17.813], [4.907, 7.017, 15.669], [1.531, 9.588, 14.488], [6.97, 4.148, 13.826], [4.706, 2.944, 14.249], [2.664, 4.544, 11.961], [4.12, 0.183, 14.147], [8.025, 1.73, 17.719], [4.101, 1.956, 15.662], [9.049, 2.701, 13.852], [8.096, 7.871, 15.892], [3.092, 6.623, 15.158], [7.868, 6.735, 13.822], [5.761, 8.556, 15.323], [5.848, 0.914, 15.895], [1.257, 2.826, 16.042], [2.28, 1.484, 14.968], [3.226, 6.356, 12.887], [1.042, 7.573, 15.612], [9.989, 10.174, 14.616]]}, "notes_on_the_results": {"known_limit": "Where our DFT code holds a lanthanide's 4f shell in the core, it uses pslibrary's PAW files with an added f projector. That projector was set by agreement with VASP, so a repeat in VASP isn't wholly independent. "}, "run_times": ["melt and quench of 2 cells with the learned potential PET-MAD, 64 runs (166 atoms): 2,433 to 7,972 s each on 4 vCPUs (AMD EPYC, Intel Xeon).", "r²SCAN relaxation in our DFT code, 128 runs (166 atoms): 126 to 1,040 s each on 16 vCPUs (AMD EPYC, Intel Xeon).", "HSE06 single point in our DFT code, 4 runs (166 atoms): 474 to 921 s each on 16 vCPUs (AMD EPYC)."]}